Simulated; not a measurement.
{"formula": "Zr6Rh7Ga16", "space_group": "Fm-3m", "property": "electron–phonon coupling and superconductivity", "method": {"name": "An attempt at harmonic phonons and their coupling to the electrons by linear response in r²SCAN, without spin–orbit coupling", "program": "dft", "known_error": "In our tests, several metals that have been made had an imaginary phonon in PBEsol, and of the 48 that didn't, three had one in r²SCAN."}, "values": {"electron_phonon_coupling_lambda": null, "superconducting_temperature_K": null}, "structure": {"cell": {"a": 12.305}, "sites": [["Zr", "24e", 0.3028, 0, 0], ["Rh", "4a", 0, 0, 0], ["Rh", "24d", 0, 0.25, 0.25], ["Ga", "32f", 0.123, 0.123, 0.123], ["Ga", "32f", 0.3445, 0.3445, 0.3445]], "relaxed_in": "r²SCAN", "starting_structure": "a calculated one from the Materials Project"}, "ground_state": {"method": "r²SCAN", "program": "dft", "energy_above_hull_meV_per_atom": 40, "magnetic_order": "none"}, "notes_on_the_results": {"notes": ["No value is given. In r²SCAN it has an imaginary harmonic phonon, of 5.6i meV at q = (1, 0, 0) in the reciprocal axes of the cell that is given. The crystal may distort, or be held by its atoms' own motion, or the functional may be wrong. In that phonon, Zr has 68% of the atoms' mean square displacement and Ga 23%. Of the mean square motion between Zr and its nearest neighbours (Ga), nearly all is across the bonds."]}, "run_times": {"this_property": ["r²SCAN single point (29 atoms, 3×3×3 k-mesh): 15 s on 4 vCPUs (AMD EPYC).", "r²SCAN single point (29 atoms, 6×6×6 k-mesh): 11 s on 16 vCPUs (AMD EPYC).", "r²SCAN relaxation (29 atoms, 5×5×5 k-mesh, 3 steps): 12 s on 16 vCPUs (AMD EPYC).", "r²SCAN DFPT electron–phonon coupling with its ground state, Boltzmann resistivity and Eliashberg equations, stopped early after an imaginary phonon (29 atoms, 108 k-points, 4-point q-mesh): 5.8 min on 60 vCPUs (Intel Xeon).", "Together these used 5.9 vCPU-hours."]}}